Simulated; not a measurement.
{"formula": "Sr3W2O9", "space_group": "C2/c", "property": "point defect", "of": {"defect": "interstitial Sr"}, "method": {"name": "HSE06 supercell at one k-point, with the atoms held where r²SCAN left them after a search in PBEsol, and corrected for its size", "program": "VASP 6.6.1, with our DFT code for the band gap and the permittivities, and pydefect 0.10.1 for the correction", "known_error": "This sort of defect wasn't checked systematically, but donors' levels deeper than 0.1 eV were 0.3 eV from measured ones on average, and anion vacancies' 0.5 eV."}, "notes": ["Charges from +2 to 0 were calculated, in a supercell of 84 atoms whose images lie 9.7 Å apart. There, at one mean-value k-point, away from Γ, VASP relaxed seven defect structures with PBEsol, and then, with r²SCAN, the best at each charge that the defect held. A relaxation stops, often at its first step in the second functional, once it is predicted to gain under 4 meV more in the first or 8 meV in the second, and that gain is counted. One that runs out of steps may have up to 50 meV left. The size correction (after Kumagai and Oba) uses a static permittivity of 20 to 72 by axis.", "Only its likeliest places were calculated, so a lower one may have been missed. Only the nearest neighbours are listed, so longer bonds may be left out.", "In such a compound of W, HSE06's gap may be too wide as well as too narrow, and the levels' depths err with it.", "The remaining notes are on the crystal's structure and ground state.", "The measured crystal that matches it was made under high pressure, and may be only metastable at normal pressure.", "In a wide-gap oxide of Ti, V, Nb, Ta, Mo or W, the gap in r²SCAN is typically 0 to 15% below the measured edge of absorption, by our tests."], "caution": "Some of these results are doubtful; see the notes after them.", "structure": {"cell": {"a": 9.666, "b": 5.585, "c": 13.778, "beta": 103.15}, "sites": [["Sr", "4e", 0, 0.2405, 0.25], ["Sr", "8f", 0.1036, 0.2517, 0.5629], ["W", "8f", 0.1988, 0.259, 0.844], ["O", "4e", 0, 0.7472, 0.25], ["O", "8f", 0.1163, 0.2061, 0.0906], ["O", "8f", 0.1202, 0.4829, 0.9124], ["O", "8f", 0.158, 0.0075, 0.4061], ["O", "8f", 0.2441, 0.4295, 0.2614]], "relaxed_in": "r²SCAN", "starting_structure": "a measured one from the Crystallography Open Database"}, "values": {"host_band_gap_eV": 4.3, "stable_charges": [2, 0], "further_charges_may_be_stable": true, "transition_levels": [{"charges": "+2/0", "above_valence_band_eV": 3.68, "below_conduction_band_eV": 0.62}]}, "ground_state": {"method": "r²SCAN", "program": "our DFT code", "energy_above_hull_meV_per_atom": 17, "magnetic_order": "none"}, "notes_on_the_results": {"notes": ["VASP then ran HSE06 on four of the defect's structures and on the perfect cell, with the atoms held. Those are the states that were stable in r²SCAN or might become so, and the hybrid hasn't tested any other charge. The valence-band top is the perfect cell's highest level, moved by r²SCAN's step from its k-point to the true top, and the gap of 4.3 eV is HSE06's by our DFT code. These values leave out spin–orbit coupling, which narrows the ground state's gap by 0.07 eV.", "As the Fermi level rises through the gap, the defect's charge goes from +2 to 0. (+2/0) lies 3.68 eV above the valence-band top and 0.62 eV below the conduction-band bottom. It takes more than one electron at once, but there the charge +1 lies 0.05 eV higher, so near that a negative U isn't shown. No negative state was found to be stable in the gap.", "Counting from the valence-band top, the study from r²SCAN's energies, in the same gap, has (+2/+1) at 3.61 eV; (+1/0) unsettled at 3.76 eV. That study's energy at a charge of +1 isn't plain r²SCAN's, whose self-interaction tends to spread a carrier. The trapped electron's energy is taken from its orbital, as calculated in the same structure without that carrier.", "At a charge of +2, it has 4 O at 2.21 to 2.65 Å and 1 Sr at 2.53 Å, and one Sr atom has moved 1.3 Å away from it. At a charge of 0, it has 6 O at 2.31 Å and 2 W at 2.56 Å.", "With self-interaction taken out, the study in r²SCAN traps an electron 0.69 eV from the conduction-band bottom, at a charge of +1. Methods can differ by half an eV or more on such a carrier, even on one structure.", "No run was made at a negative charge, since the search stops where PBEsol shows no level of the defect's own for more electrons, so such a state isn't ruled out."]}, "run_times": {"this_property": ["Our DFT code, r²SCAN single point (28 atoms, 30 k-points): 15 s on 4 vCPUs (Intel Xeon 6975P-C).", "Our DFT code, HSE06 single point with band energies (28 atoms, 15 k-points, bands at 5 k-points): 2.0 min on 16 vCPUs (AMD EPYC).", "Our DFT code, r²SCAN single point with band energies (28 atoms, 54 k-points, bands at 4 k-points): 16 s on 4 vCPUs (AMD EPYC 9R45).", "Our DFT code, r²SCAN DFPT Γ-point phonons, permittivity and Born charges with their ground state (28 atoms, 30 k-points, further k-points of its own for the field's response): 6 s on one H100 GPU.", "Our DFT code, r²SCAN DFPT Γ-point phonons with their ground state (28 atoms, 120 k-points): 3.7 min on 16 vCPUs (Intel Xeon).", "pydefect, finite-size charge corrections, 18 runs: 2 to 11 s each on 4 vCPUs, summing to 86 s.", "Its runs, timed or not, include those on the perfect crystal, and the semilocal search for the defect's structures."]}}